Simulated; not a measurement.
{"material": "amorphous B₆₉Ca₁₇Al₁₄ oxide", "family": "silicate glasses and oxynitrides", "design": {"base": "B", "second": "Ca", "second_percent": 17, "third": "Al", "third_percent": 14, "fourth": null, "fourth_percent": 0, "nitrogen": 0}, "nominal_atomic_percent": {"Al": 5.8, "B": 28.57, "Ca": 7.04, "O": 58.59}, "method": "One cell of this glass, which learned potentials quenched from the melt and DFT then relaxed. One cell's values scatter about the glass's. Springs kept the hot anions from pairing. So fast a quench leaves more disorder than a real glass has, and the composition may really crystallise or unmix. VASP then calculated the cells in r²SCAN+rVV10 at one k-point, without spin. A cell counts as relaxed if no force is over 0.15 eV/Å. A learned potential proposes how the ions follow a strain or a field, and directions in which it slides are pinned. That can leave one cell's modulus a fifth too high. The moduli are Voigt's averages, an upper bound. Neighbours are counted within 1.32 times the cation's usual distance to its three nearest anions, and their means are over the cations. The mean bond length averages each kind of bond's median. The formation energy is from the elements' crystals and molecules, whose runs had their own cutoff and k-meshes, with no correction. The electrons' responses are plain r²SCAN's. The spectrum is of independent electrons on a finer mesh, with the empty bands raised by HSE06's shift. Tauc's line is fitted where α is 30,000 to 200,000 per cm, and no gap is given where it ends well below the cells' lowest transitions. The index is at 633 nm, from ε∞ in a finite field, with that spectrum's dispersion.", "check_against_measurements": {"summary": "Against measurements on dense films and bulk glasses of oxides and oxynitrides, this method's mean error, and its root-mean-square error in a change, were: density 1% low and 5% (45 cases); Young's modulus 18% low and 21% (29 cases); index 1% high and 3% (34 cases); dielectric constant κ 3% low and 37% (76 cases); Tauc gap 13% low and 23% (31 cases, and 1 with no value). Over amorphous materials of all sorts, they were 1% high and 2% for 50 bond lengths, and 1% high and 13% for 53 coordination numbers. No formation energy or thermal conductivity was compared.", "properties": {"density": {"bar": "met", "least_change_taken_as_resolved": "12%"}, "Young's modulus": {"bar": "missed, with an error in a change of 21% (23% among films), against a bar of 11% and 64% for predicting no change", "least_change_taken_as_resolved": "26%"}, "refractive index": {"bar": "missed, with an error in a change of 4.1% among films, against a bar of 3.5% and 19% for predicting no change", "least_change_taken_as_resolved": "7%"}, "dielectric constant κ": {"bar": "missed, with an error in a change of 37% (45% among films), against a bar of 15% and 90% for predicting no change", "least_change_taken_as_resolved": "57%"}, "Tauc gap": {"bar": "missed, with an error in a change of 23%, against a bar of 9% and 39% for predicting no change", "least_change_taken_as_resolved": "26%"}, "mean bond length": {"bar": "missed, with an error in a change of 2.7% among films, against a bar of 2% and 22% for predicting no change", "least_change_taken_as_resolved": "4%"}, "mean coordination number": {"bar": "missed, with an error in a change of 13% (15% among films), against a bar of 10% and 69% for predicting no change", "least_change_taken_as_resolved": "17%"}}}, "atoms_in_the_cell": {"Al": 5, "B": 29, "Ca": 7, "O": 58}, "density_g_per_cm3": 2.414, "youngs_modulus_gpa": 58.954, "mean_coordination": 3.829, "mean_bond_length_angstrom": 1.749, "formation_energy_ev_per_atom": -2.777, "static_dielectric_constant": 5.728, "refractive_index": 1.581, "tauc_gap_ev": 7.274, "bulk_modulus_gpa": 49.121, "shear_modulus_gpa": 22.675, "electronic_dielectric_constant": 2.466, "hse06_gap_between_levels_at_gamma_ev": 6.638, "failures": [], "structure_from_the_learned_potential": {"cubic_cell_side_angstrom": 10.458, "positions_angstrom": {"Al": [[6.446, 0.432, 8.327], [9.87, 4.331, 2.377], [3.953, 9.453, 7.591], [2.623, 3.292, 0.385], [6.405, 8.354, 3.117]], "B": [[0.061, 7.64, 9.438], [7.29, 9.257, 10.198], [6.736, 0.619, 3.407], [2.736, 4.214, 4.603], [0.405, 6.254, 6.626], [9.077, 3.679, 4.751], [10.395, 1.199, 9.61], [6.666, 2.601, 4.978], [2.947, 2.319, 3.034], [2.364, 10.33, 3.595], [3.832, 4.648, 8.913], [1.863, 5.867, 2.691], [10.244, 3.673, 6.835], [2.769, 8.319, 2.097], [4.866, 2.686, 9.888], [9.419, 8.273, 3.164], [1.247, 9.192, 8.0], [0.314, 2.244, 1.154], [7.749, 4.927, 0.363], [5.956, 6.558, 0.898], [9.816, 8.276, 5.524], [8.521, 10.139, 6.776], [2.763, 5.433, 6.764], [6.227, 7.039, 5.616], [2.015, 10.408, 6.031], [5.742, 7.641, 9.266], [9.348, 8.569, 0.852], [8.593, 1.941, 7.833], [1.298, 1.858, 7.682]], "Ca": [[4.488, 0.266, 0.974], [7.925, 1.58, 0.792], [6.856, 4.283, 7.605], [10.074, 4.659, 9.359], [2.916, 7.176, 9.9], [4.217, 1.81, 6.078], [9.762, 1.021, 4.498]], "O": [[2.966, 0.92, 2.846], [4.797, 0.492, 7.897], [5.679, 7.526, 1.779], [6.595, 6.274, 6.516], [1.02, 1.088, 8.806], [7.816, 5.025, 9.502], [9.015, 3.279, 7.516], [2.557, 9.038, 3.262], [1.037, 9.64, 6.735], [0.745, 5.406, 2.115], [5.944, 10.061, 2.878], [3.1, 3.145, 2.018], [0.155, 8.861, 8.799], [7.977, 0.86, 2.975], [10.238, 3.273, 5.433], [2.433, 5.249, 3.804], [9.158, 1.564, 9.215], [2.525, 6.937, 2.101], [7.466, 9.745, 7.484], [6.816, 5.544, 1.18], [1.777, 6.329, 6.491], [8.099, 8.072, 3.203], [0.911, 3.176, 7.653], [10.07, 7.361, 6.48], [2.88, 2.855, 4.296], [0.013, 1.031, 0.564], [6.112, 1.442, 4.375], [10.201, 5.127, 6.978], [4.954, 8.178, 8.334], [8.036, 2.782, 4.877], [9.019, 9.394, 5.705], [3.627, 2.079, 10.08], [8.367, 9.488, 0.557], [1.535, 0.224, 4.625], [10.25, 8.086, 4.239], [2.505, 9.011, 8.494], [7.004, 8.055, 9.666], [10.057, 8.684, 2.01], [0.891, 3.18, 0.313], [10.402, 2.566, 2.416], [4.841, 3.707, 8.836], [0.828, 6.58, 9.186], [6.485, 10.355, 10.047], [2.028, 1.354, 6.668], [9.091, 0.942, 6.85], [3.194, 8.886, 0.963], [3.066, 4.395, 5.929], [8.759, 4.175, 1.01], [3.061, 4.762, 10.026], [5.899, 2.395, 0.187], [5.791, 7.805, 4.693], [9.077, 4.674, 3.872], [3.351, 9.922, 5.999], [7.18, 1.959, 7.998], [5.268, 6.614, 10.09], [5.868, 3.338, 5.722], [3.544, 5.549, 7.9], [9.598, 7.538, 0.012]]}}, "structure_relaxed_by_dft": {"cubic_cell_side_angstrom": 10.446, "positions_angstrom": {"Al": [[6.431, 0.434, 8.32], [9.849, 4.324, 2.381], [3.947, 9.44, 7.58], [2.609, 3.29, 0.37], [6.403, 8.34, 3.101]], "B": [[0.047, 7.625, 9.427], [7.287, 9.234, 10.174], [6.728, 0.618, 3.414], [2.752, 4.219, 4.589], [0.396, 6.268, 6.64], [9.067, 3.686, 4.762], [10.395, 1.183, 9.617], [6.659, 2.594, 4.996], [2.953, 2.305, 3.025], [2.36, 10.301, 3.591], [3.836, 4.662, 8.895], [1.866, 5.863, 2.675], [10.245, 3.681, 6.839], [2.768, 8.308, 2.078], [4.862, 2.69, 9.856], [9.421, 8.263, 3.149], [1.233, 9.188, 8.0], [0.318, 2.225, 1.181], [7.726, 4.907, 0.367], [5.928, 6.536, 0.9], [9.795, 8.27, 5.516], [8.515, 10.132, 6.764], [2.759, 5.449, 6.751], [6.249, 7.035, 5.622], [1.996, 10.4, 6.02], [5.736, 7.622, 9.242], [9.351, 8.563, 0.852], [8.593, 1.938, 7.839], [1.306, 1.861, 7.681]], "Ca": [[4.469, 0.281, 0.952], [7.902, 1.563, 0.79], [6.87, 4.283, 7.595], [10.057, 4.644, 9.357], [2.893, 7.172, 9.892], [4.205, 1.815, 6.08], [9.754, 1.042, 4.49]], "O": [[2.973, 0.903, 2.848], [4.782, 0.496, 7.89], [5.655, 7.508, 1.781], [6.62, 6.286, 6.536], [1.032, 1.086, 8.805], [7.806, 5.02, 9.493], [9.019, 3.276, 7.524], [2.541, 9.008, 3.254], [1.015, 9.639, 6.735], [0.733, 5.397, 2.127], [5.943, 10.048, 2.867], [3.101, 3.113, 1.993], [0.149, 8.865, 8.818], [7.97, 0.871, 2.979], [10.24, 3.28, 5.431], [2.461, 5.246, 3.775], [9.154, 1.548, 9.221], [2.52, 6.927, 2.059], [7.459, 9.74, 7.478], [6.789, 5.519, 1.185], [1.767, 6.338, 6.478], [8.097, 8.059, 3.151], [0.929, 3.185, 7.664], [10.046, 7.373, 6.491], [2.898, 2.855, 4.286], [0.028, 1.011, 0.585], [6.109, 1.424, 4.4], [10.185, 5.13, 6.98], [4.96, 8.172, 8.303], [8.029, 2.782, 4.896], [9.002, 9.396, 5.68], [3.614, 2.088, 10.032], [8.377, 9.483, 0.53], [1.516, 0.217, 4.611], [10.229, 8.054, 4.237], [2.497, 8.994, 8.479], [7.001, 8.028, 9.65], [10.068, 8.701, 2.006], [0.88, 3.166, 0.33], [10.388, 2.559, 2.443], [4.846, 3.721, 8.812], [0.813, 6.571, 9.137], [6.469, 10.327, 10.03], [2.018, 1.358, 6.653], [9.093, 0.944, 6.85], [3.191, 8.894, 0.948], [3.065, 4.408, 5.918], [8.738, 4.149, 1.015], [3.058, 4.759, 10.009], [5.888, 2.388, 0.177], [5.822, 7.795, 4.69], [9.05, 4.671, 3.871], [3.338, 9.906, 5.99], [7.177, 1.957, 8.0], [5.246, 6.602, 10.073], [5.856, 3.336, 5.734], [3.538, 5.57, 7.89], [9.597, 7.508, 0.035]]}}, "run_times": ["melt and quench on the learned potential PET-MAD-S 1.6 (with VASP's single points, to correct its pressure), 6 runs (99 atoms): 6,336 to 8,714 s each on 4 vCPUs (AMD EPYC).", "r²SCAN+rVV10 relaxation in VASP, 6 runs (99 atoms): 260 to 1,343 s each on 16 vCPUs (AMD EPYC, Intel Xeon).", "r²SCAN response to a field in VASP, 4 runs (99 atoms): 798 to 1,464 s each on 16 vCPUs (AMD EPYC, Intel Xeon).", "r²SCAN+rVV10 force constants in VASP, 4 runs (99 atoms): 503 to 1,087 s each on 16 vCPUs (AMD EPYC, Intel Xeon).", "r²SCAN+rVV10 elastic constants in VASP, 6 runs (99 atoms): 670 to 1,272 s each on 16 vCPUs (AMD EPYC, Intel Xeon).", "HSE06 levels in VASP, 4 runs (99 atoms): 97 to 165 s each on 16 vCPUs (AMD EPYC).", "r²SCAN optical spectrum in VASP, 4 runs (99 atoms): 512 to 761 s each on 16 vCPUs (AMD EPYC)."]}